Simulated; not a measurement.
{"formula": "La5Au2Ga", "space_group": "I4/mcm", "property": "Bader charges", "method": {"name": "r²SCAN, with Bader's analysis of the density", "program": "our DFT code", "known_error": "In our tests on over 100 crystals, our DFT code's and VASP's mean charges of an element differed by 0.01 e in the median, and by about 0.3 e at most, in perchlorates, where our DFT code's match a calculation with all the electrons."}, "notes": ["Sites are numbered by element in the order of the structure's list, and are given only where an element's atoms differ by 0.05 e or more.", "A Bader charge is not an oxidation state: in a salt it's usually smaller, and in an alloy it also counts how the atoms share the space.", "Our own script averages the atoms' charges, and gives any maximum of the density on a bond between two like atoms of a non-metal or metalloid to those atoms.", "Electrons between the atoms, as in an electride, count as an atom's unless the density has a maximum there.", "The values leave out spin–orbit coupling."], "caution": "The crystal's structure or ground state is in some doubt; see the notes after the results.", "values": {"mean_charges_e": {"La": 1.09, "Au": -1.8, "Ga": -1.83}, "charges_of_unlike_sites_e": {"La1": 1.25, "La2": 1.05}, "mean_basin_volumes_Å3": {"La": 27.0, "Au": 32.9, "Ga": 36.5}}, "structure": {"cell": {"a": 8.398, "c": 13.462}, "sites": [["La", "4c", 0, 0, 0], ["La", "16l", 0.1612, 0.6612, 0.149], ["Au", "8h", 0.3682, 0.8682, 0], ["Ga", "4a", 0, 0, 0.25]], "relaxed_in": "r²SCAN", "starting_structure": "a calculated one from the Alexandria database"}, "ground_state": {"method": "r²SCAN", "program": "our DFT code", "energy_above_hull_meV_per_atom": 35, "magnetic_order": "ferromagnetic", "kind_of_order_is_decided_in_this_method": false}, "notes_on_the_results": {"notes": ["The remaining notes are on the crystal's structure and ground state.", "DFT often gives a metal weak moments that the real one lacks, so this one's may not be real."]}, "run_times": {"this_property": ["Our DFT code, r²SCAN single point with Bader charges (16 atoms, 200 k-points, spin-polarised): 82 s on 16 vCPUs (Intel Xeon)."]}}